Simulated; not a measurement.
{"formula": "C20H26CdN4O12S2", "space_group": "P-1", "property": "band gap", "method": {"name": "HSE06, without phonons or spin–orbit coupling, but for the values that name the coupling", "program": "dft", "known_error": "In our tests on 150 semiconductors to which it gave 1 to 4 eV, HSE06 missed the measured gap by 0.3 eV on average, and was up to about 1 eV too narrow in ionic ones."}, "notes": ["Coordinates of k are in the reciprocal axes of the conventional cell."], "structure": {"cell": {"a": 6.811, "b": 9.374, "c": 9.927, "alpha": 74.76, "beta": 89.06, "gamma": 76.21}, "sites": [["N", "2i", 0.0307, 0.7986, 0.2014], ["N", "2i", 0.4133, 0.3735, 0.8534], ["H", "2i", 0.0194, 0.0597, 0.6662], ["H", "2i", 0.0429, 0.257, 0.4566], ["H", "2i", 0.0751, 0.4219, 0.2905], ["H", "2i", 0.0857, 0.6365, 0.09], ["H", "2i", 0.0952, 0.8332, 0.8136], ["H", "2i", 0.2362, 0.014, 0.4429], ["H", "2i", 0.3054, 0.874, 0.8314], ["H", "2i", 0.3459, 0.5974, 0.8633], ["H", "2i", 0.3672, 0.9577, 0.5841], ["H", "2i", 0.3796, 0.3392, 0.9603], ["H", "2i", 0.4007, 0.6978, 0.6129], ["H", "2i", 0.4522, 0.7697, 0.4159], ["H", "2i", 0.4797, 0.1524, 0.8352], ["Cd", "1a", 0, 0, 0], ["C", "2i", 0.0023, 0.1754, 0.6728], ["C", "2i", 0.008, 0.5618, 0.4378], ["C", "2i", 0.0153, 0.2886, 0.5538], ["C", "2i", 0.0488, 0.5346, 0.3068], ["C", "2i", 0.0571, 0.655, 0.1927], ["C", "2i", 0.391, 0.5228, 0.7957], ["C", "2i", 0.4241, 0.576, 0.6563], ["C", "2i", 0.467, 0.2705, 0.7797], ["C", "2i", 0.4817, 0.4728, 0.5751], ["C", "2i", 0.5023, 0.3173, 0.6396], ["O", "2i", 0.1353, 0.1524, 0.2739], ["O", "2i", 0.1952, 0.8351, 0.8831], ["O", "2i", 0.2628, 0.0907, 0.0595], ["O", "2i", 0.2739, 0.9309, 0.5276], ["O", "2i", 0.3111, 0.3168, 0.1141], ["O", "2i", 0.4957, 0.0658, 0.2494], ["S", "2i", 0.3008, 0.1564, 0.1746]], "relaxed_in": "r²SCAN+rVV10", "starting_structure": "a measured one from the Crystallography Open Database"}, "values": {"band_gap_eV": 3.73, "gap_type": "indirect", "valence_top_at": "zone-boundary point k = (0.5, 0.5, 0.5)", "conduction_bottom_at": "zone-boundary point k = (0, 0, 0.5)", "least_direct_gap_eV": 3.76, "least_direct_gap_at": "zone-boundary point k = (0, 0.5, 0.5)", "band_gap_with_spin_orbit_eV": 3.73}, "ground_state": {"method": "r²SCAN+rVV10", "program": "dft", "energy_above_hull_meV_per_atom": 174, "band_gap_eV": 2.57, "magnetic_order": "none"}, "notes_on_the_results": {"notes": ["Spin–orbit coupling doesn't change the gap in r²SCAN on this structure, and so is taken not to change HSE06's."]}, "run_times": {"this_property": ["HSE06 single point with band energies (65 atoms, 24 k-points, bands at 4 k-points): 55 s on 32 vCPUs (AMD EPYC).", "r²SCAN single point, 2 runs (65 atoms): 10 s (24 k-points) and 22 s (72 k-points) on 16 vCPUs (AMD EPYC).", "r²SCAN single point with band energies, 2 runs (65 atoms, 24 k-points): 27 s (bands at 66 k-points) and 29 s (bands at 80 k-points) on 16 vCPUs (AMD EPYC).", "r²SCAN+SOC single point with band energies (65 atoms, 24 k-points, with a search for the band edges over many further k-points): 48 s on 16 vCPUs (AMD EPYC).", "Together these used 66 vCPU-minutes.", "Of these, the runs added for a study of the band edges with spin–orbit coupling (methods run: r²SCAN, r²SCAN+SOC) used 36 vCPU-minutes.", "A calculation may also rest on runs that weren't added for it."]}}